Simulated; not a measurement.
{"material": "amorphous As₃₁Te₆₉", "family": "selector and phase-change alloys", "design": {"base": "Te", "second": "As", "second_percent": 31, "third": null, "third_percent": 0, "fourth": null, "fourth_percent": 0}, "nominal_atomic_percent": {"As": 31.0, "Te": 69.0}, "method": "One cell of this glass, which learned potentials quenched from the melt and DFT then relaxed. One cell's values scatter about the glass's. The melts were cooled under a load, which was chosen to bring six trial glasses near their measured densities. So fast a quench leaves more disorder than a real glass has, and the composition may really crystallise or unmix. VASP then calculated the cells in r²SCAN+rVV10 at one k-point, without spin. A cell counts as relaxed if no force is over 0.15 eV/Å. A learned potential proposes how the ions follow a strain or a field, and directions in which it slides are pinned. That can leave one cell's modulus a fifth too high. The moduli are Voigt's averages, an upper bound. Neighbours are counted within 0.4 Å of the sum of their covalent radii but not across four-membered rings, and their means are over the atoms. The mean bond length averages each kind of bond's median. The formation energy is from the elements' crystals and molecules, whose runs had their own cutoff and k-meshes, with no correction. The electrons' responses are plain r²SCAN's. The spectrum is of independent electrons on a finer mesh, with the empty bands raised by HSE06's shift. Tauc's line is fitted where α is 100,000 to 400,000 per cm. The index is at 1550 nm, from that spectrum alone. The index leaves out the defects' absorption, below the Tauc gap or under 0.25 eV in r²SCAN. A nearly gapless cell's index can be a fifth from the others'.", "check_against_measurements": {"summary": "Against measurements on chalcogenide films and glasses, this method's mean error, and its root-mean-square error in a change, were: density 3% low and 4% (32 cases, and 1 with no value); Young's modulus 14% low and 20% (32 cases); index 7% high and 11% (18 cases); dielectric constant κ 4% high and 24% (8 cases, and 2 with no value); Tauc gap 22% low and 29% (27 cases). Over amorphous materials of all sorts, they were 1% high and 2% for 50 bond lengths, and 1% high and 13% for 53 coordination numbers. Between like materials the Tauc gap did no better than predicting no change. There were too few cases to judge dielectric constant κ. No formation energy or thermal conductivity was compared.", "properties": {"density": {"bar": "met", "least_change_taken_as_resolved": "10%"}, "Young's modulus": {"bar": "missed, with an error in a change of 20%, against a bar of 13% and 44% for predicting no change", "least_change_taken_as_resolved": "22%"}, "refractive index": {"bar": "missed, with an error in a change of 11%, against a bar of 3.5% and 22% for predicting no change", "least_change_taken_as_resolved": "13%"}, "mean bond length": {"bar": "missed, with an error in a change of 2.7% among films, against a bar of 2% and 22% for predicting no change", "least_change_taken_as_resolved": "4%"}, "mean coordination number": {"bar": "missed, with an error in a change of 13% (15% among films), against a bar of 10% and 69% for predicting no change", "least_change_taken_as_resolved": "17%"}}, "failed": {"Tauc gap, between like materials": "an error in a change of 29%, against a bar of 9% and 24% for predicting no change"}}, "atoms_in_the_cell": {"As": 32, "Te": 71}, "density_g_per_cm3": 5.576, "youngs_modulus_gpa": 20.706, "mean_coordination": 2.447, "mean_bond_length_angstrom": 2.723, "formation_energy_ev_per_atom": 0.13, "bulk_modulus_gpa": 16.732, "shear_modulus_gpa": 8.002, "failures": [], "structure_from_the_learned_potential": {"cubic_cell_side_angstrom": 14.959, "positions_angstrom": {"As": [[11.386, 2.419, 13.888], [14.58, 0.793, 11.416], [11.194, 13.186, 5.453], [8.137, 4.08, 12.038], [11.155, 7.932, 0.524], [1.698, 4.543, 0.823], [9.909, 8.339, 2.627], [3.586, 5.89, 1.583], [2.911, 2.373, 1.239], [6.657, 12.789, 11.34], [13.832, 0.407, 5.09], [14.828, 7.255, 6.217], [2.605, 5.816, 3.952], [4.589, 7.614, 5.811], [2.488, 2.71, 12.706], [14.292, 9.802, 13.367], [0.687, 4.419, 3.111], [14.535, 13.916, 8.103], [6.978, 7.178, 5.214], [9.846, 7.047, 7.141], [9.332, 6.347, 14.865], [13.181, 13.198, 3.952], [14.947, 3.029, 12.458], [7.309, 9.622, 4.972], [11.592, 0.576, 6.144], [6.313, 4.782, 7.998], [5.514, 5.946, 13.797], [3.142, 3.974, 10.674], [8.984, 14.026, 0.646], [5.071, 0.062, 9.104], [6.883, 6.219, 11.759], [5.126, 10.034, 6.125]], "Te": [[13.595, 14.555, 13.54], [5.368, 14.903, 6.425], [2.364, 11.728, 14.706], [14.899, 1.331, 0.413], [8.647, 13.84, 8.986], [9.771, 13.113, 12.746], [13.479, 7.206, 1.819], [6.839, 6.579, 2.656], [12.017, 1.796, 3.718], [5.704, 3.346, 10.195], [10.265, 10.575, 14.052], [5.68, 11.496, 13.467], [1.144, 11.093, 5.419], [0.232, 12.403, 10.124], [13.047, 11.045, 0.416], [6.368, 0.626, 12.458], [8.561, 14.541, 3.252], [10.57, 10.786, 3.272], [1.792, 13.432, 6.736], [12.595, 3.786, 5.958], [0.251, 2.929, 6.451], [8.939, 4.524, 2.893], [12.007, 7.169, 8.614], [2.468, 9.883, 11.183], [3.187, 5.885, 12.527], [1.666, 2.049, 3.575], [9.084, 0.921, 11.769], [0.568, 11.425, 1.78], [11.937, 14.343, 1.966], [8.53, 11.104, 1.213], [12.615, 12.602, 11.254], [0.039, 7.394, 14.337], [9.443, 4.196, 5.546], [5.106, 9.15, 11.825], [5.354, 2.517, 2.279], [14.792, 4.255, 10.083], [3.828, 2.585, 6.668], [2.884, 8.262, 0.728], [6.768, 3.673, 14.295], [12.577, 9.565, 5.333], [9.475, 1.792, 0.622], [12.176, 0.968, 10.15], [12.991, 3.465, 0.752], [12.026, 9.775, 9.862], [4.654, 12.51, 9.629], [12.728, 12.111, 7.318], [7.563, 12.936, 6.608], [12.082, 3.765, 9.88], [6.239, 13.055, 3.093], [3.736, 10.522, 3.894], [2.561, 0.909, 9.134], [5.39, 9.231, 1.825], [1.61, 5.338, 6.974], [2.711, 0.104, 12.109], [6.853, 9.246, 9.177], [2.666, 14.498, 0.068], [1.227, 9.067, 7.649], [1.137, 7.647, 10.368], [4.634, 6.783, 8.341], [6.285, 14.192, 0.216], [10.6, 4.911, 13.003], [8.521, 7.934, 12.878], [8.538, 10.987, 10.595], [5.063, 4.02, 4.577], [12.364, 8.426, 12.266], [0.874, 7.913, 3.826], [8.911, 9.694, 7.132], [7.78, 1.901, 5.961], [11.627, 7.152, 4.285], [8.596, 1.775, 8.623], [8.637, 5.691, 9.047]]}}, "structure_relaxed_by_dft": {"cubic_cell_side_angstrom": 15.054, "positions_angstrom": {"As": [[11.517, 2.365, 13.937], [14.491, 0.959, 11.311], [11.364, 13.24, 5.585], [8.176, 4.077, 12.09], [11.003, 7.957, 0.764], [1.678, 4.602, 0.65], [9.899, 8.229, 2.992], [3.591, 5.929, 1.486], [3.027, 2.452, 0.975], [6.696, 12.885, 11.478], [13.909, 0.473, 5.058], [0.026, 7.312, 6.243], [2.605, 5.799, 3.835], [4.512, 7.585, 6.029], [2.376, 2.734, 12.672], [14.235, 9.823, 13.584], [0.683, 4.44, 2.964], [14.666, 14.029, 8.259], [6.865, 7.212, 5.239], [9.895, 6.87, 7.146], [9.268, 6.28, 0.049], [13.296, 13.255, 4.04], [14.954, 3.224, 12.267], [7.154, 9.676, 5.165], [11.689, 0.64, 6.126], [6.447, 4.855, 8.177], [5.559, 5.848, 14.013], [3.198, 4.125, 10.763], [9.057, 14.208, 0.766], [5.087, 0.119, 9.035], [6.921, 6.242, 11.965], [5.021, 10.016, 6.447]], "Te": [[13.484, 14.93, 13.488], [5.322, 14.864, 6.382], [1.994, 11.88, 14.353], [0.055, 1.199, 0.311], [8.708, 13.925, 8.842], [9.946, 13.354, 13.439], [13.282, 7.086, 1.793], [6.642, 6.898, 2.635], [12.084, 1.752, 3.629], [5.714, 3.355, 10.301], [10.325, 10.713, 14.376], [5.747, 11.614, 13.604], [1.194, 11.225, 5.468], [0.178, 12.39, 10.262], [13.104, 11.006, 0.627], [6.78, 0.381, 12.354], [8.716, 14.895, 3.633], [10.596, 10.713, 3.574], [1.949, 13.437, 7.114], [12.812, 3.704, 5.943], [0.435, 2.98, 6.182], [8.951, 4.821, 2.86], [12.017, 7.137, 8.624], [2.609, 9.966, 11.234], [3.294, 6.025, 12.609], [1.584, 1.983, 3.151], [9.42, 0.856, 11.297], [0.75, 11.289, 1.66], [12.096, 14.323, 1.984], [8.58, 11.081, 1.494], [12.831, 12.278, 11.599], [14.697, 7.236, 14.408], [9.441, 4.127, 5.471], [5.262, 9.255, 12.124], [5.385, 2.581, 2.255], [14.905, 4.306, 9.839], [3.876, 2.662, 6.592], [2.76, 8.35, 0.981], [6.735, 3.498, 14.277], [12.822, 9.504, 5.475], [9.572, 1.786, 0.606], [12.294, 1.235, 9.811], [13.108, 3.369, 0.71], [11.688, 9.95, 10.2], [4.639, 12.716, 9.82], [12.969, 12.198, 7.398], [7.363, 12.797, 6.576], [12.139, 4.143, 9.751], [6.415, 13.46, 3.129], [3.745, 10.927, 4.3], [2.577, 0.926, 9.047], [5.284, 9.356, 1.652], [1.815, 5.363, 6.828], [2.733, 0.183, 11.969], [7.202, 9.426, 9.459], [2.678, 14.536, 14.935], [1.305, 9.115, 7.753], [1.246, 7.739, 10.39], [5.002, 7.054, 8.577], [6.359, 14.398, 0.384], [10.569, 4.906, 13.233], [8.526, 7.929, 13.149], [8.992, 11.24, 10.79], [5.052, 4.139, 4.511], [12.54, 8.253, 12.345], [0.927, 7.986, 3.798], [8.925, 9.708, 7.159], [7.682, 1.773, 5.624], [11.713, 7.112, 4.572], [8.681, 1.675, 8.372], [8.741, 5.639, 9.237]]}}, "run_times": ["melt and quench on a learned NEP in LAMMPS, and an anneal on PET-MAD-S 1.6, 6 runs (97 to 103 atoms): 899 to 994 s each on 4 vCPUs (AMD EPYC).", "r²SCAN+rVV10 relaxation in VASP, 6 runs (97 to 103 atoms): 755 to 2,173 s each on 16 vCPUs (AMD EPYC, Intel Xeon).", "a step, with no result, 4 runs: 63 to 133 s each on 16 vCPUs (AMD EPYC, Intel Xeon).", "r²SCAN+rVV10 elastic constants in VASP, 6 runs (97 to 103 atoms): 887 to 1,530 s each on 16 vCPUs (AMD EPYC, Intel Xeon).", "HSE06 levels in VASP, 4 runs (97 to 103 atoms): 192 to 306 s each on 16 vCPUs (AMD EPYC, Intel Xeon).", "r²SCAN optical spectrum in VASP, 4 runs (97 to 103 atoms): 435 to 1,107 s each on 16 vCPUs (AMD EPYC, Intel Xeon)."]}